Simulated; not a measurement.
{"series": "Bi on Si's site in different crystals, at a charge of +1, as a scatterer of heat", "what_changes": "the host, in order of its own conductivity", "about": "These values are gathered from the members' own records, and the series may have further members that aren't given here. A pair of members is compared in the methods that have both. The methods disagree on it if two put it in opposite orders, each by more than any stated margin, and it's otherwise too close to tell if one is within that margin. Signs are counted likewise. A percentage is null where the mean size is within the margin. Agreement between methods doesn't show that they're right.", "quantities": [{"quantity": "the thermal resistivity that 1e20 defects per cm³ add at 300 K, in m K/kW", "methods_and_checks": ["Each value is from VASP's force constants in that method, our T-matrix for one defect, and phono3py's Boltzmann equation, with our own sum over the three lowest branches. HSE06 and PBEsol take part of their force constants from r²SCAN, so the three aren't independent. Scattering by free carriers is left out, and for dopants that give them the measured added resistivity is typically four times r²SCAN's. For other impurities r²SCAN's is typically off by a factor of 1.6, either way. Both missed our pass mark of 1.5. Defects nearly always lower the conductivity, so the tally of signs says little here."], "members": [{"member": "ordered SiGe", "r²SCAN": 16.6, "HSE06": 15.4, "PBEsol": 16.7}, {"member": "Si", "r²SCAN": 11.8, "HSE06": 11.5, "PBEsol": 13.1}, {"member": "4H-SiC", "note": "It's at 2b (0.3333, 0.6667, 0.25).", "r²SCAN": 5.57, "HSE06": 5.48, "PBEsol": 5.83}, {"member": "3C-SiC", "r²SCAN": 4.51, "HSE06": 4.42, "PBEsol": 4.68}], "agreement": {"all methods": {"on_each_member's_sign": {"agree": 4, "disagree": 0}, "on_each_pair's_order": {"agree": 6, "disagree": 0}}, "HSE06 against r²SCAN": {"on_each_member's_sign": {"agree": 4, "disagree": 0}, "on_each_pair's_order": {"agree": 6, "disagree": 0}, "mean_difference": -0.42, "mean_absolute_difference_as_percent_of_the_mean_size": 4.4, "mean_absolute_difference_in_changes_between_members_as_percent_of_their_mean_size": 8.3}, "PBEsol against r²SCAN": {"on_each_member's_sign": {"agree": 4, "disagree": 0}, "on_each_pair's_order": {"agree": 6, "disagree": 0}, "mean_difference": 0.457, "mean_absolute_difference_as_percent_of_the_mean_size": 4.8, "mean_absolute_difference_in_changes_between_members_as_percent_of_their_mean_size": 8.7}}}, {"quantity": "the fall in the conductivity, as a mean over directions, at 300 K with 1e20 defects per cm³, in per cent", "methods_and_checks": ["Each value is from VASP's force constants in that method, our T-matrix for one defect, and phono3py's Boltzmann equation, with our own sum over the three lowest branches. HSE06 and PBEsol take part of their force constants from r²SCAN, so the three aren't independent. Scattering by free carriers is left out, and for dopants that give them the measured added resistivity is typically four times r²SCAN's. For other impurities r²SCAN's is typically off by a factor of 1.6, either way. Both missed our pass mark of 1.5. Defects nearly always lower the conductivity, so the tally of signs says little here."], "members": [{"member": "ordered SiGe", "r²SCAN": 68.0, "HSE06": 67.3, "PBEsol": 64.1}, {"member": "Si", "r²SCAN": 65.2, "HSE06": 65.9, "PBEsol": 62.5}, {"member": "4H-SiC", "note": "It's at 2b (0.3333, 0.6667, 0.25).", "r²SCAN": 69.7, "HSE06": 71.3, "PBEsol": 70.7}, {"member": "3C-SiC", "r²SCAN": 68.3, "HSE06": 69.6, "PBEsol": 68.4}], "agreement": {"margin": 1.0, "all methods": {"on_each_member's_sign": {"agree": 4, "disagree": 0}, "on_each_pair's_order": {"agree": 5, "disagree": 0, "too_close_to_tell": 1}}, "HSE06 against r²SCAN": {"on_each_member's_sign": {"agree": 4, "disagree": 0}, "on_each_pair's_order": {"agree": 5, "disagree": 0, "too_close_to_tell": 1}, "mean_difference": 0.725, "mean_absolute_difference_as_percent_of_the_mean_size": 1.6, "mean_absolute_difference_in_changes_between_members_as_percent_of_their_mean_size": 54.3}, "PBEsol against r²SCAN": {"on_each_member's_sign": {"agree": 4, "disagree": 0}, "on_each_pair's_order": {"agree": 5, "disagree": 0, "too_close_to_tell": 1}, "mean_difference": -1.38, "mean_absolute_difference_as_percent_of_the_mean_size": 2.8, "mean_absolute_difference_in_changes_between_members_as_percent_of_their_mean_size": 126.8}}}, {"quantity": "the guest's mean stiffness against being moved alone, as a change in per cent from that of the atom that it replaces", "methods_and_checks": ["Each value is from VASP's force constants in that method, our T-matrix for one defect, and phono3py's Boltzmann equation, with our own sum over the three lowest branches. HSE06 and PBEsol take part of their force constants from r²SCAN, so the three aren't independent. Scattering by free carriers is left out, and for dopants that give them the measured added resistivity is typically four times r²SCAN's. For other impurities r²SCAN's is typically off by a factor of 1.6, either way. Both missed our pass mark of 1.5."], "members": [{"member": "ordered SiGe", "r²SCAN": -12.0, "HSE06": -12.0, "PBEsol": -13.0}, {"member": "Si", "r²SCAN": -11.0, "HSE06": -11.0, "PBEsol": -13.0}, {"member": "4H-SiC", "note": "It's at 2b (0.3333, 0.6667, 0.25).", "r²SCAN": 7.0, "HSE06": 7.0, "PBEsol": 5.0}, {"member": "3C-SiC", "r²SCAN": 5.0, "HSE06": 6.0, "PBEsol": 4.0}], "agreement": {"margin": 2.0, "all methods": {"on_each_member's_sign": {"agree": 4, "disagree": 0}, "on_each_pair's_order": {"agree": 4, "disagree": 0, "too_close_to_tell": 2}}, "HSE06 against r²SCAN": {"on_each_member's_sign": {"agree": 4, "disagree": 0}, "on_each_pair's_order": {"agree": 4, "disagree": 0, "too_close_to_tell": 2}, "mean_difference": 0.25, "mean_absolute_difference_as_percent_of_the_mean_size": 2.9, "mean_absolute_difference_in_changes_between_members_as_percent_of_their_mean_size": 4.1}, "PBEsol against r²SCAN": {"on_each_member's_sign": {"agree": 4, "disagree": 0}, "on_each_pair's_order": {"agree": 4, "disagree": 0, "too_close_to_tell": 2}, "mean_difference": -1.5, "mean_absolute_difference_as_percent_of_the_mean_size": 17.1, "mean_absolute_difference_in_changes_between_members_as_percent_of_their_mean_size": 5.5}}}]}